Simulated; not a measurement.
{"formula": "Ag(C8H6ON4S)(PF6)", "space_group": "Cm", "property": "band gap under pressure", "method": {"name": "r²SCAN+rVV10, from cells of slightly less and more volume with the shape and atoms relaxed, at 0 K", "program": "dft", "known_error": "In our tests of r²SCAN on nine mostly stiff crystals without moments, the gap's dE/d ln V was on average 1.0 eV from the measured one and its dE/dP 7 meV per GPa, though a soft crystal's error per GPa can be many times that."}, "notes": ["Its molecules, chains or layers are only weakly bound to one another, so the modulus, and any slope per GPa, is rough.", "The remaining notes are on the crystal's structure and ground state.", "r²SCAN+rVV10 puts Cu's and Ag's filled d levels too high, so such a compound's gap is typically 0.6 to 1.1 eV too narrow, and can close."], "caution": "Some of these results are doubtful; see the notes after them.", "structure": {"cell": {"a": 10.909, "b": 10.077, "c": 5.78, "beta": 112.08}, "sites": [["Ag", "2a", 0.0039, 0, 0.0064], ["C", "4b", 0.1437, 0.289, 0.1065], ["C", "4b", 0.1743, 0.177, 0.7881], ["C", "4b", 0.251, 0.368, 0.1247], ["C", "4b", 0.2838, 0.2548, 0.8152], ["P", "2a", 0.4256, 0, 0.4428], ["O", "2a", 0.9599, 0, 0.418], ["N", "4b", 0.1065, 0.1915, 0.9366], ["N", "4b", 0.3223, 0.3498, 0.9866], ["H", "4b", 0.0879, 0.3028, 0.2255], ["H", "4b", 0.1406, 0.1018, 0.645], ["H", "4b", 0.3422, 0.2385, 0.7019], ["S", "2a", 0.814, 0, 0.3579], ["F", "2a", 0.2691, 0, 0.3987], ["F", "2a", 0.3885, 0, 0.1462], ["F", "2a", 0.4623, 0, 0.7394], ["F", "2a", 0.5818, 0, 0.4892], ["F", "4b", 0.4262, 0.161, 0.4415]], "relaxed_in": "r²SCAN+rVV10", "starting_structure": "a measured one from the Crystallography Open Database"}, "values": {"gap_slope_with_pressure_meV_per_GPa": -44.9, "gap_slope_with_log_volume_eV": 0.97, "least_direct_gap_slope_with_log_volume_eV": 0.97, "hydrostatic_bulk_modulus_GPa": 21.6}, "ground_state": {"method": "r²SCAN+rVV10", "program": "dft", "energy_above_hull_meV_per_atom": 268, "band_gap_eV": 1.5, "magnetic_order": "none"}, "notes_on_the_results": {"notes": ["With 2% less and more volume (steps of 0.02 in ln V), and the shape and atoms relaxed, the pressure changes by +0.47 and −0.39 GPa, which is a bulk modulus of 21.6 GPa. Each 1% of volume changes a by 0.16%, b by 0.01% and c by 0.79%, and the angles too.", "The r²SCAN+rVV10 gap changes by −18 meV when squeezed and by +20 meV when stretched, so dE/d ln V is 0.97 eV and dE/dP is −44.9 meV per GPa.", "The gap stays direct, so the least direct gap has nearly the same slope.", "Its elastic constants didn't settle whether the structure is mechanically stable, and these results are for it with its symmetry kept.", "A slope of under 1 eV in the volume is within the method's error, so even its sign is unsure.", "The remaining notes are on the crystal's structure and ground state.", "Its volume ends 7% smaller than in the measured structure from which it began. The calculation leaves out thermal and zero-point expansion."]}, "run_times": {"this_property": ["r²SCAN+rVV10 relaxation in a fixed cell, 9 runs (28 atoms, 144 k-points): from 22 s (1 step) to 76 s (9 steps) on 16 vCPUs (AMD EPYC), summing to 7.7 min.", "r²SCAN+rVV10 single point with band energies, 3 runs (28 atoms, 36 k-points, bands at 60 k-points): 10 to 15 s each on 16 vCPUs (AMD EPYC), summing to 39 s.", "Together these used 2.2 vCPU-hours."]}}